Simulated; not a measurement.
{"formula": "Ga7AlAs8", "space_group": "F-43m", "property": "core-level binding energy in X-ray photoemission", "of": {"line": "Al 2p3/2"}, "method": {"name": "HSE06 without the valence electrons' spin–orbit coupling, with a core electron taken out of one atom in a supercell of 64 atoms, and the valence electrons relaxed (ΔSCF)", "program": "dft", "known_error": "In our tests without moments, this calculation in HSE06 missed 25 measured lines of B to Ti by 0.45 eV on average, mostly on the low side."}, "notes": ["The hole leaves the supercell charged. The DFT code adds 0.16 eV for its periodic images, with the electrons' permittivity of 11.1 that it gives in r²SCAN.", "Counted from the valence band's top, an energy tells as much of that top as of the atom's charge, and a spectrum that is counted from the Fermi level would lie higher.", "The energies are the calculation's own, with no measured line to set their scale. In the supercell, the DFT code's search for a lower state of the electrons was off. Satellites, vibrations and surfaces are left out."], "structure": {"cell": {"a": 11.337}, "sites": [["Ga", "4a", 0, 0, 0], ["Ga", "24g", 0.0002, 0.25, 0.25], ["Al", "4b", 0.5, 0.5, 0.5], ["As", "16e", 0.3751, 0.3751, 0.3751], ["As", "16e", 0.875, 0.875, 0.875]], "relaxed_in": "r²SCAN", "starting_structure": "an ordered model of a disordered alloy, made by putting other elements into a structure from the Materials Project or the Crystallography Open Database and relaxing it with the learned potential PET-OMat"}, "values": {"binding_energy_from_the_valence_band_top_eV": 72.87, "counted_from": "the valence band's top"}, "ground_state": {"method": "r²SCAN", "program": "dft", "energy_above_hull_meV_per_atom": 1, "magnetic_order": "none"}, "notes_on_the_results": {"notes": ["The same calculation in plain r²SCAN gives 74.59 eV. Part of that difference is the core's own, and alike in all of the element's crystals.", "The remaining notes are on the crystal's structure and ground state.", "At its size, the gap in r²SCAN is typically 20 to 40% too narrow, by our tests, and can be under half the real one."]}, "run_times": {"this_property": ["HSE06 single point (16 atoms, 32 k-points): 45 s on 16 vCPUs (AMD EPYC).", "r²SCAN DFPT permittivity and Born charges with their ground state (16 atoms, 5×5×5 k-mesh, further k-points of its own for the field's response): 51 s on 16 vCPUs (AMD EPYC).", "pydefect, image-charge correction: 2 s on 4 vCPUs (AMD EPYC).", "HSE06 ΔSCF core-level binding energy from a ground state and a spin-polarised core-hole run (64 atoms, 2×2×2 k-mesh): 21 min on 32 vCPUs (AMD EPYC).", "r²SCAN single point (16 atoms, 32 k-points): 11 s on 4 vCPUs (AMD EPYC).", "r²SCAN ΔSCF core-level binding energy from a ground state and a spin-polarised core-hole run (64 atoms, 2×2×2 k-mesh): 1.9 min on 16 vCPUs (AMD EPYC).", "Together these used 12 vCPU-hours."]}}